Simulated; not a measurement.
{"formula": "Ca2Zn4SnGe3", "space_group": "P-4m2", "property": "optical response and colour of a metal", "method": {"name": "r²SCAN", "program": "dft", "known_error": "In our tests on 21 metals, its reflectance near 633 nm missed the measured one by 4 percentage points in the median, but by 19 to 28 in copper, TiN and AuAl₂, and in an earlier test by 38 in VN."}, "notes": ["The spectrum is that of independent particles, without local fields or spin–orbit coupling. The free electrons' damping isn't calculated, but taken as 0.1 eV. The transitions between bands are smeared by 0.1 eV, and their lifetimes, which would smooth peaks and dips, are left out.", "A reflectance is a flat surface's at normal incidence, and the colour is that of its mirror reflection in daylight. They and ε are means over polarisations. The film is free-standing and has that mean ε, and the sunlight is AM1.5G. The sphere is far smaller than the wavelength, and a value for a range is a mean over photon energy.", "The lowest plasmon is taken as the first energy at which ε₁ rises through zero with an ε₂ under 2, or under 5 if that zero is sharp. The strongest peak of energy loss can lie far higher. Over 8 eV ε₁ often grazes zero, so the plasmon can be many eV wide, and another zero could have counted. Its energy hasn't been tested against measurement.", "The remaining notes are on the crystal's structure and ground state.", "r²SCAN puts grey tin, the reference for Sn, about 0.1 eV per atom too far below white tin, the metal (against the real difference in Mehl et al., arXiv:2010.07168). So a metal's formation energy can be about 0.1 eV too high for each Sn atom, as our fit to measured intermetallics also finds, with a wide scatter. That changes its energy above the hull only where elemental Sn is a competing phase."], "structure": {"cell": {"a": 4.324, "c": 10.772}, "sites": [["Ca", "2g", 0, 0.5, 0.238], ["Zn", "1a", 0, 0, 0], ["Zn", "1b", 0.5, 0.5, 0], ["Zn", "2g", 0, 0.5, 0.6454], ["Sn", "1c", 0.5, 0.5, 0.5], ["Ge", "1d", 0, 0, 0.5], ["Ge", "2g", 0, 0.5, 0.8683]], "relaxed_in": "r²SCAN", "starting_structure": "a calculated one from the Alexandria database"}, "values": {"unscreened_plasma_energy_of_free_electrons_eV": 4.27, "least_unscreened_plasma_energy_over_polarisations_eV": 1.24, "polarisation_of_plasmon_and_onset": "across c", "lowest_plasmon_eV": 13.61, "interband_onset_eV": null, "reflectance_percent": {"450 nm": 57, "550 nm": 50, "633 nm": 50, "650 nm": 50}, "permittivity_at_633_nm": {"ε1": 10, "ε2": 22}, "interband_ε2": {"0.5 eV": 40, "0.75 eV": 23, "1 eV": 13, "1.25 eV": 11, "1.5 eV": 11, "2 eV": 22, "3 eV": 25, "5 eV": 5.9}, "colour_CIELAB": {"L*": 76, "a*": 1, "b*": -6, "C*": 6}, "sunlight_absorbed_by_an_opaque_piece_percent": 43, "daylight_through_a_10_nm_film_percent": 19, "width_of_hyperbolic_range_eV": 0.93, "absorption_of_a_small_sphere_in_water_um2_per_um3": {"400 to 700 nm": 9.7, "700 to 1350 nm": 6.2}, "mean_interband_ε2_from_800_to_2500_nm": 18}, "ground_state": {"method": "r²SCAN", "program": "dft", "energy_above_hull_meV_per_atom": 38, "magnetic_order": "none"}, "notes_on_the_results": {"notes": ["The free electrons' plasma energy is 4.27 eV (5.2 across c and 1.2 along c). The plasmon is given for light polarised across c, where the crystal conducts best. That polarisation's ε₁ first rises through zero at 1.51 eV, but with an ε₂ of 12 that is too damped to count as a plasmon. The lowest zero that is sharp, or has little loss, is the plasmon at 13.61 eV.", "Up to 8 eV, the mean ε₂ of the transitions between bands has a local peak of 28 at 2.6 eV. For light polarised across c, the ε₂ of the transitions between bands is already over 1 at 0.3 eV, the lowest energy that is looked at, so no onset is given. A clear window, in which it stays under 1 just above the plasmon, is looked for only where the plasmon lies under 5 eV.", "At 633 nm, by axis, ε is 4.3 + 15i across c and 22 + 35i along c. Depending on the polarisation, it reflects 45% across c and 58% along c, a contrast of 13 points.", "Between 0.5 and 5 eV, a small sphere of it in water absorbs with its most prominent peak at 1.42 eV, where its cross-section for each volume is 9.7 μm² per μm³ and ε is −3.1 + 11i for the polarisation that absorbs most. By 5 eV that cross-section has risen further, to 75. The sphere's plasmon needs ε₁ near −3.5 and a small ε₂.", "From 0.3 eV, the lowest energy that is looked at, to 1.23 eV the crystal is hyperbolic: ε₁ is negative for one polarisation and positive for another, and in both larger in size than ε₂. The loss matters least at 0.74 eV, where ε is −70 + 35i across c and 30 + 15i along c. Its upper end is set by the negative ε₁, and just beyond it ε is −12 + 12i across c."]}, "run_times": {"this_property": ["r²SCAN single point with independent-particle optics (10 atoms, 294 k-points, 147-point k-mesh for the optics, 131 bands, k·p interpolation between the k-points): 92 s on 4 vCPUs (AMD EPYC)."]}}